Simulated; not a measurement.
{"series": "Ti(CH3NCH2)*, on the clean faces of conductors", "what_changes": "the face", "about": "These values are gathered from the members' own records, and the series may have further members that aren't given here. A pair of members is compared in the methods that have both. The methods disagree on it if two put it in opposite orders, each by more than any stated margin, and it's otherwise too close to tell if one is within that margin. Signs are counted likewise. A percentage is null where the mean size is within the margin. Agreement between methods doesn't show that they're right.", "quantities": [{"quantity": "the energy of Ti(solid) + 2 CH4(g) + NH3(g) → Ti(CH3NCH2)* + 3 H2(g), in eV", "methods_and_checks": ["Plane-wave PAW DFT. rev-vdW-DF2 made the structures and vibrations, from starts that learned potentials proposed, and r²SCAN+rVV10, optB88-vdW and RPBE are single points on those structures. optB88-vdW is close kin to rev-vdW-DF2, so their agreement shows little, and RPBE has no dispersion, so it binds large fragments too weakly. A star marks what is adsorbed. Each fragment is alone in its cell on a clean face, where a film that grows is crowded and rough. Energies are electronic, with no zero-point energy unless they say so. Against 9 binding energies of H, O and small molecules on Ru, Rh and Ir, derived from measurements, the mean absolute error was 0.33 eV (29% of the mean size) in rev-vdW-DF2, 0.49 (43%) in r²SCAN+rVV10, 0.33 (29%) in optB88-vdW and 0.29 (25%) in RPBE. In rev-vdW-DF2, all of them were too strong. RPBE's error is mostly that of NH₃ and two alkanes, which it binds too weakly or not at all. In rev-vdW-DF2, 7 differences between them of over 0.2 eV (0.61 on average) were 25% off, and 100% had the right sign. So rev-vdW-DF2 missed our pass mark (0.2 eV and 25%, with differences under 50% off and 85% right in sign). Trends between faces are barely tested. No measured case had a halogen, a precursor or a large ligand, or was on Mo or a compound. In all 26 whole reactions that were checked against tabulated enthalpies (of metal halides, carbonyls and RuO₄), all four methods put the way from the gaseous precursor to the film too far uphill, by a mean 1.6 to 1.9 eV a molecule (47% to 57% of the mean size). Their spread doesn't show this error, and how it's shared among the steps is unknown."], "members": [{"member": "Al₃Ti(110)", "rev-vdW-DF2": 1.36, "r²SCAN+rVV10": 1.38, "optB88-vdW": 1.28, "RPBE": 2.25}, {"member": "C49-TiSi₂(021)", "rev-vdW-DF2": 0.55, "r²SCAN+rVV10": 0.65, "optB88-vdW": 0.51, "RPBE": 1.35}, {"member": "C54-TiSi₂(111)", "rev-vdW-DF2": 1.01, "r²SCAN+rVV10": 1.23, "optB88-vdW": 0.93, "RPBE": 1.83}, {"member": "C54-TiSi₂(131)", "rev-vdW-DF2": 0.81, "r²SCAN+rVV10": 0.96, "optB88-vdW": 0.72, "RPBE": 1.79}, {"member": "TiN(100)", "rev-vdW-DF2": 2.55, "r²SCAN+rVV10": 2.77, "optB88-vdW": 2.4, "RPBE": 3.85}, {"member": "TiSi(210)", "rev-vdW-DF2": 1.73, "r²SCAN+rVV10": 1.99, "optB88-vdW": 1.69, "RPBE": 2.82}, {"member": "Ti₅Si₃(0001)", "note": "It has no spin in r²SCAN+rVV10, which would make the slab a stronger magnet. Its energy includes rev-vdW-DF2's change with spin less the clean slab's, of -0.08 eV.", "rev-vdW-DF2": -0.01, "r²SCAN+rVV10": 0.2, "optB88-vdW": 0.0, "RPBE": 1.26}, {"member": "γ-TiAl(110)", "rev-vdW-DF2": 1.11, "r²SCAN+rVV10": 1.29, "optB88-vdW": 1.04, "RPBE": 2.04}], "agreement": {"margin": 0.05, "all methods but RPBE": {"on_each_member's_sign": {"agree": 7, "disagree": 0, "too_close_to_tell": 1}, "on_each_pair's_order": {"agree": 28, "disagree": 0}}, "all methods": {"on_each_member's_sign": {"agree": 7, "disagree": 0, "too_close_to_tell": 1}, "on_each_pair's_order": {"agree": 27, "disagree": 0, "too_close_to_tell": 1}}, "r²SCAN+rVV10 against rev-vdW-DF2": {"on_each_member's_sign": {"agree": 7, "disagree": 0, "too_close_to_tell": 1}, "on_each_pair's_order": {"agree": 28, "disagree": 0}, "mean_difference": 0.17, "mean_absolute_difference_as_percent_of_the_mean_size": 14.9, "mean_absolute_difference_in_changes_between_members_as_percent_of_their_mean_size": 9.9}, "optB88-vdW against rev-vdW-DF2": {"on_each_member's_sign": {"agree": 7, "disagree": 0, "too_close_to_tell": 1}, "on_each_pair's_order": {"agree": 28, "disagree": 0}, "mean_difference": -0.0675, "mean_absolute_difference_as_percent_of_the_mean_size": 6.1, "mean_absolute_difference_in_changes_between_members_as_percent_of_their_mean_size": 5.9}, "RPBE against rev-vdW-DF2": {"on_each_member's_sign": {"agree": 7, "disagree": 0, "too_close_to_tell": 1}, "on_each_pair's_order": {"agree": 27, "disagree": 0, "too_close_to_tell": 1}, "mean_difference": 1.01, "mean_absolute_difference_as_percent_of_the_mean_size": 88.5, "mean_absolute_difference_in_changes_between_members_as_percent_of_their_mean_size": 25.0}}}]}